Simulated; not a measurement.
{"material": "amorphous Si₈₇Al₁₃ oxynitride with 18% N", "family": "silicate glasses and oxynitrides", "design": {"base": "Si", "second": "Al", "second_percent": 13, "third": null, "third_percent": 0, "fourth": null, "fourth_percent": 0, "nitrogen": 18}, "nominal_atomic_percent": {"Al": 4.68, "N": 11.51, "O": 52.45, "Si": 31.35}, "method": "One cell of this glass, which learned potentials quenched from the melt and DFT then relaxed. One cell's values scatter about the glass's. Springs kept the hot anions from pairing. So fast a quench leaves more disorder than a real glass has, and the composition may really crystallise or unmix. VASP then calculated the cells in r²SCAN+rVV10 at one k-point, without spin. A cell counts as relaxed if no force is over 0.15 eV/Å. A learned potential proposes how the ions follow a strain or a field, and directions in which it slides are pinned. That can leave one cell's modulus a fifth too high. The moduli are Voigt's averages, an upper bound. Neighbours are counted within 1.32 times the cation's usual distance to its three nearest anions, and their means are over the cations. The mean bond length averages each kind of bond's median. The formation energy is from the elements' crystals and molecules, whose runs had their own cutoff and k-meshes, with no correction. The electrons' responses are plain r²SCAN's. The spectrum is of independent electrons on a finer mesh, with the empty bands raised by HSE06's shift. Tauc's line is fitted where α is 30,000 to 200,000 per cm, and no gap is given where it ends well below the cells' lowest transitions. The index is at 633 nm, from ε∞ in a finite field, with that spectrum's dispersion.", "check_against_measurements": {"summary": "Against measurements on dense films and bulk glasses of oxides and oxynitrides, this method's mean error, and its root-mean-square error in a change, were: density 1% low and 5% (45 cases); Young's modulus 18% low and 21% (29 cases); index 1% high and 3% (34 cases); dielectric constant κ 3% low and 37% (76 cases); Tauc gap 13% low and 23% (31 cases, and 1 with no value). Over amorphous materials of all sorts, they were 1% high and 2% for 50 bond lengths, and 1% high and 13% for 53 coordination numbers. No formation energy or thermal conductivity was compared.", "properties": {"density": {"bar": "met", "least_change_taken_as_resolved": "12%"}, "Young's modulus": {"bar": "missed, with an error in a change of 21% (23% among films), against a bar of 11% and 64% for predicting no change", "least_change_taken_as_resolved": "26%"}, "refractive index": {"bar": "missed, with an error in a change of 4.1% among films, against a bar of 3.5% and 19% for predicting no change", "least_change_taken_as_resolved": "7%"}, "dielectric constant κ": {"bar": "missed, with an error in a change of 37% (45% among films), against a bar of 15% and 90% for predicting no change", "least_change_taken_as_resolved": "57%"}, "Tauc gap": {"bar": "missed, with an error in a change of 23%, against a bar of 9% and 39% for predicting no change", "least_change_taken_as_resolved": "26%"}, "mean bond length": {"bar": "missed, with an error in a change of 2.7% among films, against a bar of 2% and 22% for predicting no change", "least_change_taken_as_resolved": "4%"}, "mean coordination number": {"bar": "missed, with an error in a change of 13% (15% among films), against a bar of 10% and 69% for predicting no change", "least_change_taken_as_resolved": "17%"}}}, "atoms_in_the_cell": {"Al": 4, "N": 12, "O": 52, "Si": 32}, "density_g_per_cm3": 2.586, "youngs_modulus_gpa": 118.333, "mean_coordination": 3.972, "mean_bond_length_angstrom": 1.665, "formation_energy_ev_per_atom": -2.549, "static_dielectric_constant": 5.189, "refractive_index": 1.613, "tauc_gap_ev": 5.897, "bulk_modulus_gpa": 77.771, "shear_modulus_gpa": 47.47, "electronic_dielectric_constant": 2.564, "hse06_gap_between_levels_at_gamma_ev": 5.356, "failures": [], "structure_from_the_learned_potential": {"cubic_cell_side_angstrom": 10.903, "positions_angstrom": {"Al": [[5.438, 5.068, 2.189], [4.542, 3.101, 9.178], [1.487, 2.322, 3.062], [5.561, 8.686, 0.231]], "N": [[5.293, 9.948, 9.86], [4.236, 6.165, 1.35], [7.18, 5.749, 2.153], [6.671, 7.31, 10.648], [0.928, 1.378, 4.553], [10.81, 6.169, 9.586], [7.889, 3.102, 2.222], [5.307, 8.839, 2.107], [5.489, 3.099, 1.518], [0.811, 8.413, 0.755], [1.7, 3.718, 6.023], [1.368, 4.354, 3.33]], "O": [[1.885, 8.167, 9.197], [2.544, 10.458, 10.272], [7.717, 4.738, 10.773], [9.098, 2.064, 8.66], [6.597, 0.492, 2.319], [6.064, 7.189, 7.897], [5.453, 4.759, 6.397], [0.63, 5.863, 1.065], [8.244, 4.905, 4.593], [5.317, 7.269, 5.451], [2.646, 2.545, 0.235], [0.378, 9.882, 5.886], [0.402, 1.659, 7.245], [9.541, 10.825, 4.173], [10.128, 10.486, 8.198], [6.306, 3.125, 8.462], [7.578, 9.072, 8.837], [5.124, 10.774, 4.347], [0.817, 9.758, 3.262], [0.685, 1.651, 1.682], [0.956, 3.942, 8.573], [8.405, 6.566, 8.706], [7.745, 3.45, 6.561], [0.359, 7.06, 3.23], [5.239, 5.0, 3.866], [2.155, 5.981, 7.611], [7.379, 0.535, 5.524], [9.171, 7.041, 0.669], [9.777, 4.905, 2.604], [3.523, 8.419, 0.416], [9.726, 5.361, 6.916], [3.632, 8.084, 7.246], [5.711, 9.621, 7.069], [8.752, 9.312, 6.163], [2.341, 5.148, 10.384], [4.264, 1.42, 9.275], [4.305, 0.71, 0.898], [7.314, 2.153, 10.576], [3.225, 2.318, 2.799], [4.81, 4.358, 10.344], [5.374, 1.997, 6.388], [6.983, 0.646, 8.359], [3.218, 5.741, 5.133], [2.693, 8.026, 2.857], [4.016, 6.706, 9.437], [6.107, 2.32, 4.125], [7.305, 9.399, 3.879], [0.44, 1.253, 9.893], [3.569, 3.745, 7.946], [10.419, 7.89, 7.525], [0.211, 3.599, 0.026], [10.047, 3.192, 5.472]], "Si": [[3.863, 2.213, 1.337], [9.9, 6.473, 8.132], [6.547, 2.102, 2.613], [3.858, 5.62, 10.648], [0.239, 10.707, 4.464], [6.157, 3.377, 6.798], [4.08, 0.186, 10.258], [2.137, 4.656, 4.742], [5.905, 1.076, 5.152], [3.956, 7.779, 1.903], [10.165, 9.394, 6.977], [0.995, 2.188, 0.213], [2.898, 7.203, 8.372], [2.11, 8.931, 10.606], [8.246, 10.214, 4.916], [7.517, 2.002, 8.985], [6.348, 10.095, 8.531], [0.333, 5.519, 2.615], [10.471, 1.146, 8.531], [7.167, 7.508, 9.033], [1.118, 8.354, 2.536], [8.968, 4.294, 5.916], [5.201, 8.082, 6.868], [0.524, 2.418, 5.835], [7.706, 6.264, 0.622], [0.823, 4.765, 9.991], [8.237, 4.672, 2.972], [2.158, 4.338, 7.578], [10.727, 7.01, 0.208], [4.883, 5.716, 5.209], [5.998, 10.034, 3.112], [7.165, 3.428, 0.661]]}}, "structure_relaxed_by_dft": {"cubic_cell_side_angstrom": 10.882, "positions_angstrom": {"Al": [[5.419, 5.05, 2.178], [4.547, 3.115, 9.155], [1.484, 2.307, 3.062], [5.55, 8.679, 0.229]], "N": [[5.282, 9.936, 9.833], [4.222, 6.155, 1.344], [7.162, 5.728, 2.143], [6.649, 7.296, 10.619], [0.949, 1.365, 4.555], [10.792, 6.154, 9.57], [7.873, 3.094, 2.216], [5.297, 8.822, 2.104], [5.471, 3.088, 1.524], [0.815, 8.398, 0.756], [1.697, 3.709, 6.014], [1.38, 4.343, 3.317]], "O": [[1.878, 8.165, 9.172], [2.536, 10.452, 10.25], [7.715, 4.734, 10.747], [9.088, 2.065, 8.648], [6.583, 0.49, 2.32], [6.044, 7.181, 7.865], [5.457, 4.769, 6.384], [0.632, 5.844, 1.05], [8.227, 4.895, 4.582], [5.316, 7.273, 5.412], [2.639, 2.543, 0.247], [0.379, 9.853, 5.882], [0.4, 1.646, 7.234], [9.525, 10.813, 4.178], [10.108, 10.452, 8.202], [6.298, 3.134, 8.44], [7.565, 9.054, 8.807], [5.104, 10.746, 4.348], [0.816, 9.738, 3.26], [0.683, 1.625, 1.689], [0.952, 3.919, 8.574], [8.385, 6.545, 8.68], [7.736, 3.423, 6.543], [0.357, 7.039, 3.221], [5.218, 4.981, 3.853], [2.122, 5.973, 7.593], [7.362, 0.543, 5.518], [9.153, 7.037, 0.671], [9.763, 4.887, 2.59], [3.524, 8.416, 0.413], [9.717, 5.334, 6.898], [3.618, 8.065, 7.21], [5.696, 9.619, 7.04], [8.728, 9.292, 6.164], [2.346, 5.119, 10.369], [4.266, 1.443, 9.273], [4.288, 0.699, 0.909], [7.279, 2.151, 10.549], [3.222, 2.31, 2.811], [4.825, 4.357, 10.328], [5.346, 1.997, 6.384], [6.971, 0.653, 8.328], [3.216, 5.737, 5.135], [2.689, 8.011, 2.858], [4.001, 6.693, 9.407], [6.084, 2.32, 4.123], [7.292, 9.375, 3.879], [0.44, 1.244, 9.881], [3.57, 3.759, 7.929], [10.406, 7.863, 7.509], [0.2, 3.586, 0.049], [10.031, 3.173, 5.443]], "Si": [[3.857, 2.208, 1.347], [9.884, 6.447, 8.114], [6.535, 2.1, 2.613], [3.857, 5.612, 10.624], [0.247, 10.686, 4.464], [6.147, 3.376, 6.777], [4.074, 0.195, 10.238], [2.14, 4.649, 4.734], [5.881, 1.073, 5.151], [3.949, 7.765, 1.901], [10.144, 9.368, 6.973], [0.989, 2.174, 0.223], [2.88, 7.193, 8.342], [2.106, 8.924, 10.583], [8.231, 10.195, 4.917], [7.504, 2.007, 8.96], [6.337, 10.08, 8.505], [0.339, 5.499, 2.604], [10.452, 1.137, 8.52], [7.148, 7.489, 9.005], [1.115, 8.337, 2.537], [8.957, 4.274, 5.898], [5.188, 8.08, 6.833], [0.529, 2.403, 5.825], [7.685, 6.263, 0.618], [0.819, 4.752, 9.993], [8.225, 4.656, 2.963], [2.145, 4.329, 7.571], [10.706, 7.005, 0.205], [4.881, 5.716, 5.191], [5.985, 10.01, 3.112], [7.146, 3.427, 0.655]]}}, "run_times": ["melt and quench on the learned potential PET-MAD-S 1.6 (with VASP's single points, to correct its pressure), 6 runs (97 to 100 atoms): 7,084 to 8,339 s each on 4 vCPUs (AMD EPYC).", "r²SCAN+rVV10 relaxation in VASP, 6 runs (97 to 100 atoms): 214 to 1,899 s each on 16 vCPUs (AMD EPYC).", "r²SCAN response to a field in VASP, 4 runs (97 to 100 atoms): 757 to 1,329 s each on 16 vCPUs (AMD EPYC, Intel Xeon).", "r²SCAN+rVV10 force constants in VASP, 4 runs (97 to 100 atoms): 547 to 1,158 s each on 16 vCPUs (AMD EPYC).", "r²SCAN+rVV10 elastic constants in VASP, 6 runs (97 to 100 atoms): 609 to 1,145 s each on 16 vCPUs (AMD EPYC).", "HSE06 levels in VASP, 4 runs (97 to 100 atoms): 92 to 154 s each on 16 vCPUs (AMD EPYC, Intel Xeon).", "r²SCAN optical spectrum in VASP, 4 runs (97 to 100 atoms): 398 to 680 s each on 16 vCPUs (AMD EPYC, Intel Xeon)."]}